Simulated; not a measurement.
{"formula": "Al2CS", "space_group": "P-4m2", "property": "Seebeck coefficient against doping and temperature", "of": {"carriers": "holes"}, "method": {"name": "Boltzmann equation at a constant relaxation time, on r²SCAN's bands with spin–orbit coupling", "program": "The DFT code and BoltzTraP2 26.3.1", "known_error": "In our tests on 18 doped crystals with gaps under 1 eV in r²SCAN, it missed 76 measured coefficients by 24 μV/K in the median, and nine in ten by under 100."}, "notes": ["BoltzTraP2 interpolated the bands from 272 k-points that symmetry leaves distinct, and misses further points near the edges by about 1 meV.", "Each mass is that of one parabolic band with as many holes and the same conductivity or Seebeck coefficient. Those are of the holes alone, and count the undoped crystal's own among them.", "The values without an axis are for grains of all orientations side by side.", "While one sign of carrier conducts, the coefficient depends on how the relaxation time changes with energy, and not on its length. The second set of values has scattering in proportion to the density of states, which in doped crystals missed measurements by more, nearly always falling short, and sometimes had the wrong sign.", "Doping only moves the Fermi level in the static crystal's bands, which is crude at 10²¹ per cm³. Phonon drag and polarons are left out, and whether the crystal can be so doped or so heated isn't calculated."], "caution": "Some of these results are doubtful; see the notes after them.", "structure": {"cell": {"a": 3.443, "c": 5.131}, "sites": [["Al", "2g", 0, 0.5, 0.1885], ["C", "1a", 0, 0, 0], ["S", "1c", 0.5, 0.5, 0.5]], "relaxed_in": "r²SCAN", "starting_structure": "a calculated one from the Open Quantum Materials Database"}, "values": {"net_doping_per_cm3": [1e+18, 1e+19, 1e+20, 1e+21], "seebeck_coefficient_microvolt_per_K": {"300 K": [456, 267, 129, 98], "600 K": [642, 448, 279, 180], "900 K": [379, 574, 391, 234]}, "seebeck_coefficient_with_scattering_by_density_of_states_microvolt_per_K": {"300 K": [373, 184, 45, 3], "600 K": [489, 298, 124, 34], "900 K": [-389, 326, 204, 79]}, "seebeck_coefficient_by_axis_microvolt_per_K": {"a": {"300 K": [479, 290, 148, 103], "600 K": [670, 476, 301, 190], "900 K": [374, 593, 409, 244]}, "c": {"300 K": [438, 247, 107, 90], "600 K": [607, 413, 247, 160], "900 K": [389, 541, 360, 215]}}, "conductivity_over_relaxation_time_1e18_per_ohm_m_s": {"300 K": [0.039, 0.38, 3.2, 27], "600 K": [0.031, 0.31, 2.9, 27], "900 K": [0.043, 0.28, 2.7, 26]}, "conductivity_over_relaxation_time_by_axis_1e18_per_ohm_m_s": {"a": {"300 K": [0.027, 0.26, 2.6, 25], "600 K": [0.026, 0.26, 2.6, 26], "900 K": [0.041, 0.26, 2.6, 26]}, "c": {"300 K": [0.065, 0.62, 4.3, 30], "600 K": [0.041, 0.4, 3.6, 28], "900 K": [0.046, 0.31, 2.9, 25]}}, "undoped_seebeck_coefficient_microvolt_per_K": {"600 K": -358, "900 K": -234}, "undoped_seebeck_coefficient_with_scattering_by_density_of_states_microvolt_per_K": {"600 K": -678, "900 K": -478}, "undoped_seebeck_coefficient_by_axis_microvolt_per_K": {"a": {"600 K": -412, "900 K": -246}, "c": {"600 K": -259, "900 K": -209}}, "undoped_conductivity_over_relaxation_time_1e18_per_ohm_m_s": {"600 K": 0.0015, "900 K": 0.045}, "undoped_conductivity_over_relaxation_time_by_axis_1e18_per_ohm_m_s": {"a": {"600 K": 0.0014, "900 K": 0.045}, "c": {"600 K": 0.0016, "900 K": 0.046}}, "undoped_carriers_of_each_sign_per_cm3": {"600 K": 1.2e+16, "900 K": 3.7e+17}, "fermi_level_below_the_valence_band_top_eV": {"300 K": [-0.07, -0.01, 0.08, 0.24], "600 K": [-0.22, -0.1, 0.03, 0.21], "900 K": [-0.41, -0.24, -0.05, 0.16]}, "conductivity_mass_in_electron_masses": {"300 K": [0.71, 0.74, 0.89, 1.0], "600 K": [0.91, 0.91, 0.96, 1.1], "900 K": [1.0, 1.0, 1.0, 1.1]}, "seebeck_mass_in_electron_masses": {"300 K": [0.75, 0.78, 1.1, 3.5], "600 K": [1.6, 1.6, 2.0, 4.0], "900 K": [3.0, 3.0, 3.2, 4.3]}, "highest_power_factor_over_relaxation_time_1e10_W_per_m_K2_s": {"300 K": 26, "600 K": 86, "900 K": 140}, "doping_at_that_power_factor_per_cm3": {"300 K": 1e+21, "600 K": 1e+21, "900 K": 1e+21}, "seebeck_coefficient_at_that_power_factor_microvolt_per_K": {"300 K": 98, "600 K": 180, "900 K": 234}, "with_a_coefficient_of_at_least_100_microvolt_per_K": {"highest_power_factor_over_relaxation_time_1e10_W_per_m_K2_s": {"300 K": 11}, "doping_at_that_power_factor_per_cm3": {"300 K": 4e+20}, "seebeck_coefficient_at_that_power_factor_microvolt_per_K": {"300 K": 100}}, "gap_of_these_bands_eV": 0.8}, "ground_state": {"method": "r²SCAN", "program": "dft", "energy_above_hull_meV_per_atom": 48, "magnetic_order": "none"}, "notes_on_the_results": {"notes": ["The undoped crystal's own electrons and holes change the coefficient by 10 μV/K or more up to 10¹⁸ per cm³ at 900 K, and the second set's often at heavier doping and lower temperature too. Those values hang on the gap, and on giving electrons and holes the same relaxation time. r²SCAN usually makes a gap too narrow. HSE06 gives these bands a gap of 1.18 eV.", "The bands have a gap of 0.80 eV, against a gap of 0.80 eV without spin–orbit coupling.", "Within 0.3 eV of their top, the valence bands have maxima at Γ (one valley), at R (2 valleys, 0.22 eV lower), at a point near k = (0.21, 0, 0) (4 valleys, 0.25 eV lower) and at Γ (one valley, 0.28 eV lower). Here k is in the reciprocal axes of the conventional cell. Valleys with a barrier of under 15 meV between them count as one.", "The undoped values hang on the gap, and the coefficient above all on the assumption that electrons and holes have the same relaxation time. At 600 K they hold only for a perfect crystal, since a real one's defects can outnumber so few carriers. At 300 K the gap is too wide for the sums to give them.", "The highest power factor is sought among the dopings of 10¹⁷ to 10²¹ per cm³ that give the coefficient the carriers' own sign, and leave the Fermi level within 0.5 eV of the gap. At 300, 600 and 900 K it is still rising at one of those limits. At 300 K its coefficient is under 100 μV/K in size, so the carriers' own conduction of heat would leave a poor thermoelectric.", "The remaining notes are on the crystal's structure and ground state.", "The crystal lies 48 meV per atom above another structure of this formula, one from OQMD in space group I-42d.", "At its size, the gap in r²SCAN is typically 20 to 40% too narrow, by our tests, and can be under half the real one."]}, "run_times": {"this_property": ["r²SCAN+SOC single point with band energies, 2 runs (4 atoms, 294 k-points): 7 s (bands at 56 k-points) and 8 s (bands at 75 k-points) on 4 vCPUs (AMD EPYC).", "r²SCAN+SOC single point with band energies (4 atoms, 294 k-points, bands at 181 k-points): 5 s on 16 vCPUs (AMD EPYC).", "BoltzTraP2, band interpolation and Boltzmann transport (4 atoms, 8 bands, 272 irreducible k-points): 9 s on 4 vCPUs (AMD EPYC).", "BoltzTraP2, band interpolation and search for valleys (4 atoms, 8 bands, 272 irreducible k-points): 6 s on 4 vCPUs (AMD EPYC).", "Together these used 3.3 vCPU-minutes."]}}